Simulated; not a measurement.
{"formula": "CrFeRh2", "space_group": "Pmmm", "property": "Bader charges", "method": {"name": "r²SCAN, with Bader's analysis of the density", "program": "our DFT code", "known_error": "In our tests on over 100 crystals, our DFT code's and VASP's mean charges of an element differed by 0.01 e in the median, and by about 0.3 e at most, in perchlorates, where our DFT code's match a calculation with all the electrons."}, "notes": ["A Bader charge is not an oxidation state: in a salt it's usually smaller, and in an alloy it also counts how the atoms share the space.", "Our own script averages the atoms' charges, and gives any maximum of the density on a bond between two like atoms of a non-metal or metalloid to those atoms.", "Electrons between the atoms, as in an electride, count as an atom's unless the density has a maximum there.", "The remaining notes are on the crystal's structure and ground state.", "r²SCAN puts the magnetic metals Cr, Fe and Co too low in energy beside many of their compounds, so one that has been made can seem unstable, most of all where that element is among its competing phases.", "r²SCAN can give a metal moments that are too large, or that the real one lacks, and can choose the wrong order."], "caution": "The crystal's structure or ground state is in some doubt; see the notes after the results.", "structure": {"cell": {"a": 2.73, "b": 3.561, "c": 5.451}, "sites": [["Cr", "1a", 0, 0, 0], ["Fe", "1c", 0, 0, 0.5], ["Rh", "2t", 0.5, 0.5, 0.2545]], "relaxed_in": "r²SCAN", "starting_structure": "a calculated one from the Alexandria database"}, "values": {"mean_charges_e": {"Cr": 0.88, "Fe": 0.55, "Rh": -0.71}, "mean_basin_volumes_Å3": {"Cr": 10.1, "Fe": 10.5, "Rh": 16.2}}, "ground_state": {"method": "r²SCAN", "program": "our DFT code", "energy_above_hull_meV_per_atom": 35, "magnetic_order": "antiferromagnetic"}, "notes_on_the_results": {"notes": ["The remaining notes are on the crystal's structure and ground state.", "Another structure of this formula, one from OQMD in space group I4/mmm, lies 15 meV per atom below the crystal."]}, "run_times": {"this_property": ["Our DFT code, r²SCAN single point with Bader charges (8 atoms, 840 k-points, spin-polarised): 21 s on 16 vCPUs (AMD EPYC)."]}}